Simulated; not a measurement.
{"formula": "Ca8PdAg2", "space_group": "Cm", "property": "orbital make-up of the electronic states", "method": {"name": "r²SCAN, with Löwdin's projections of the states", "program": "our DFT code", "known_error": "In our tests on 61 crystals, our DFT code and VASP agreed within 0.05 eV on a centre and 1 point on a share nine times in ten, but another choice of orbitals often changes a share by 10 to 60% of itself, and typically moves a centre by 0.1 eV, or by 0.3 for an early metal's d and 0.7 for a metal's p."}, "notes": ["Our DFT code projects the states on free atoms' orbitals, made orthogonal by Löwdin's method, and our own script averages over energy, so counts and shares are approximate.", "A shell's centre is the mean energy of the middle 80% of its filled states, over all its element's atoms, and its marks are the means around their 10% and 90% points. Its count includes its share of the bonds, so a formally empty shell has one too.", "Energies are from the Fermi level, and states are counted down to −12 eV. A shell may have gaps between its marks, so its centre is a mean and needn't be a level. Weight in a distant band can pull a mark far out, and the centre too.", "Densities of states are of both spins, and are converged to about 5%, except beside narrow peaks and in dips. Those at the Fermi level are averaged over about 0.1 eV, so beside a steep edge they take in its tail.", "The empty d shell of Ca is projected on for the shares, and not for the counts.", "The d shell of Ca is wide enough to take in part of the neighbours' states, so its weight at the Fermi level can be too high."], "caution": "Some of these results are doubtful; see the notes after them.", "values": {"filled_shells": {"Pd 4d": {"electrons_per_atom": 9.7, "centre_eV": -3.06, "lower_mark_eV": -3.2, "upper_mark_eV": -2.9}, "Ag 4d": {"electrons_per_atom": 9.9, "centre_eV": -5.09, "lower_mark_eV": -5.3, "upper_mark_eV": -5.0}}, "states_at_the_fermi_level_per_eV_per_atom": 0.7, "mean_states_per_eV_per_atom_in_ranges_from_the_fermi_level": {"−1.5 to 0 eV": 0.53, "−0.3 to 0 eV": 0.59, "0 to 0.3 eV": 0.76, "0 to 1.5 eV": 1.1}, "shares_at_the_fermi_level_percent": {"Ca 3d": 58, "Pd 4d": 1, "Ag 4d": 1, "the rest": 41}, "states_at_the_fermi_level_per_eV_per_atom_of_its_element": {"Ca 3d": 0.55, "Pd 4d": 0.073, "Ag 4d": 0.028}}, "structure": {"cell": {"a": 8.843, "b": 13.671, "c": 6.6, "beta": 113.28}, "sites": [["Ca", "2a", 0, 0, 0], ["Ca", "2a", 0.3055, 0, 0.6297], ["Ca", "4b", 0.14, 0.3045, 0.7945], ["Ca", "4b", 0.3663, 0.3733, 0.4038], ["Ca", "4b", 0.436, 0.1308, 0.1769], ["Pd", "2a", 0.6469, 0, 0.0229], ["Ag", "4b", 0.1719, 0.1884, 0.3449]], "relaxed_in": "r²SCAN", "starting_structure": "a calculated one from the Alexandria database"}, "ground_state": {"method": "r²SCAN", "program": "our DFT code", "energy_above_hull_meV_per_atom": 77, "magnetic_order": "none"}, "notes_on_the_results": {"notes": ["Within 1.5 eV of the Fermi level the density of states, per eV and atom and averaged over about 0.1 eV, is highest (1.38) at +1.35 eV. Within 1.5 eV of the Fermi level it is lowest (0.36) at −1.15 eV.", "The rest of the states lies in shells that aren't named, such as most elements' outer s, or in no orbital, as between the atoms. At the Fermi level it is so large that the named shells are a poor description. Most metals' empty p shells aren't projected on, so their neighbours' counts and shares take in part of that weight."]}, "run_times": {"this_property": ["Our DFT code, r²SCAN single point with density of states, 2 runs (11 atoms, 150 k-points, 1,100-point k-mesh for the density of states): 2.8 to 3.5 min each on 16 vCPUs (Intel Xeon).", "Of these, the runs added for the analysis of the shells (methods run: r²SCAN) used 45 vCPU-minutes.", "Of these, the runs added for the analysis of the Fermi level (methods run: r²SCAN) used 56 vCPU-minutes.", "A calculation may also rest on runs that weren't added for it."]}}